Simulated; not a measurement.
{"formula": "Ti3NbSb", "space_group": "P-1", "property": "electric field gradients and quadrupole couplings", "method": {"name": "r²SCAN", "program": "dft", "known_error": "In our tests on 74 crystals, none a known magnet or with a U, 83 quadrupole couplings lay typically 10% from the measured ones, but small ones can be far off, and in four salts with nearly degenerate d orbitals Fe's Mössbauer splittings were mostly 1.6 to 3 times too large."}, "notes": ["The gradients are for atoms at rest. Vzz is the tensor's principal value of largest size. A coupling is the size of eQVzz/h, for the isotope's tabulated quadrupole moment Q (Stone, IAEA, INDC(NDS)-0833, 2021). A site's number counts its element's sites in the structure's order.", "Spin–orbit coupling is left out, which can move the gradients at and beside Sb. In our tests it moved some heavy elements' by next to nothing, and Bi's in Bi₂Se₃ by over half.", "The gradients are those of the magnetic state, whose order, uneven filling of the orbitals or slight distortion can give a site a gradient or an asymmetry that the structure's symmetry forbids. Where it makes a site's atoms differ, the largest is given. An NQR line leaves out the hyperfine field of that order, which would split it."], "caution": "Some of these results are doubtful; see the notes after them.", "values": {"sites": {"Ti1": {"Vzz_1e21_V_per_m2": -4.36, "asymmetry": 0.22, "isotope": "49Ti", "quadrupole_coupling_size_MHz": 26.0, "highest_NQR_line_MHz": 5.55}, "Ti2": {"Vzz_1e21_V_per_m2": -2.24, "asymmetry": 0.87, "isotope": "49Ti", "quadrupole_coupling_size_MHz": 13.4, "highest_NQR_line_MHz": 2.63}, "Ti3": {"Vzz_1e21_V_per_m2": -2.31, "asymmetry": 0.39, "isotope": "49Ti", "quadrupole_coupling_size_MHz": 13.8, "highest_NQR_line_MHz": 2.91}, "Nb1": {"Vzz_1e21_V_per_m2": 9.41, "asymmetry": 0.42, "isotope": "93Nb", "quadrupole_coupling_size_MHz": 72.8, "highest_NQR_line_MHz": 12.0}, "Nb2": {"Vzz_1e21_V_per_m2": 7.57, "asymmetry": 0.64, "isotope": "93Nb", "quadrupole_coupling_size_MHz": 58.6, "highest_NQR_line_MHz": 9.43}, "Sb": {"Vzz_1e21_V_per_m2": 3.12, "asymmetry": 0.28, "Vzz_axis": "at 74° to its shortest bond (to Ti)", "isotope": "121Sb", "quadrupole_coupling_size_MHz": 40.9, "highest_NQR_line_MHz": 12.1}}}, "structure": {"cell": {"a": 4.939, "b": 5.698, "c": 6.939, "alpha": 79.4, "beta": 70.35, "gamma": 81.89}, "sites": [["Ti", "2i", 0.1391, 0.2908, 0.6145], ["Ti", "2i", 0.3805, 0.0987, 0.2032], ["Ti", "2i", 0.444, 0.6062, 0.1874], ["Nb", "1a", 0, 0, 0], ["Nb", "1c", 0, 0.5, 0], ["Sb", "2i", 0.2434, 0.7754, 0.6014]], "relaxed_in": "r²SCAN", "starting_structure": "a calculated one from the Alexandria database"}, "ground_state": {"method": "r²SCAN", "program": "dft", "energy_above_hull_meV_per_atom": 62, "magnetic_order": "antiferromagnetic", "kind_of_order_is_decided_in_this_method": false}, "notes_on_the_results": {"notes": ["By Löwdin's projections, Sb's p orbital along the axis of Vzz holds 1.27 electrons, and the two across it 1.29 each on average. These counts move charge from anions to cations, so they compare only between sites with like neighbours, and to about 0.03 electron. In our tests an imbalance of under 0.2 electron followed the gradient poorly.", "At Ti1, Ti2, Ti3, Nb1 and Nb2, a coarser mesh of k-points may change the gradient by up to a quarter, or by 0.04 × 10²¹ V/m² where it is small.", "Where the asymmetry is near 1, Vzz's sign and axis say little.", "The remaining notes are on the crystal's structure and ground state.", "The magnetic order is undecided, since the lowest states are too close to rank with confidence. Only some starts reach its moments, and DFT often gives such a metal moments that the real one lacks, so this one's may not be real."]}, "run_times": {"this_property": ["r²SCAN single point with electric field gradients, 2 runs (20 atoms, spin-polarised): 5.3 min (280 k-points) and 9.3 min (576 k-points) on 16 vCPUs (AMD EPYC).", "r²SCAN single point (20 atoms, 288 k-points, spin-polarised): 6.2 min on 16 vCPUs (AMD EPYC).", "Together these used 5.6 vCPU-hours."]}}